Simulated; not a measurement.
{"formula": "Sc3MgZn8", "space_group": "R3m", "property": "relaxed structure and formation energy", "method": {"name": "r²SCAN", "program": "dft", "known_error": "On alloys and other crystals with few anions or none in our tests, it missed measured formation enthalpies by 0.05 eV per atom and volumes by 1.5% on average. Its competing phases and elements may have used any of our builds. Put on one zero, their energies agreed within 0.13 meV per atom in nine of ten, but about one magnetic run in fifty ended in another state."}, "notes": ["A learned potential took the relaxation's first steps, and DFT finished it. No distortion of lower symmetry was looked for, except any that an order of spins or orbitals brings, so the crystal may be unstable against one.", "The hull is built from a list of measured and predicted phases of these elements, in the same method. Most of those were relaxed by a learned potential and then loosely by DFT, which in a few left the potential's cell as it was.", "In our tests the cohesive energies of 22 transition metals missed by 0.4 eV per atom on average, and a compound carries its elements' errors in proportion.", "The states at the Fermi level are averaged over about 0.1 eV.", "A label such as Sc1 counts that element's sites, in the structure's order.", "The formation energy is relative to hcp Sc (ferromagnetic in r²SCAN, unlike the real metal; the moments lower that metal by about 40 meV per Sc atom), hcp Mg and hcp Zn."], "structure": {"cell": {"a": 5.185, "c": 25.406}, "sites": [["Sc", "3a", 0, 0, 0], ["Sc", "3a", 0, 0, 0.1247], ["Sc", "3a", 0, 0, 0.5014], ["Mg", "3a", 0, 0, 0.6262], ["Zn", "3a", 0, 0, 0.3132], ["Zn", "3a", 0, 0, 0.813], ["Zn", "9b", 0.1657, 0.8343, 0.3966], ["Zn", "9b", 0.1662, 0.8338, 0.8957]], "relaxed_in": "r²SCAN", "before_relaxation": {"source": "a calculated one from the Alexandria database", "space_group": "R3m", "cell": {"a": 5.248, "c": 25.561}, "sites": [["Sc", "3a", 0, 0, 0], ["Sc", "3a", 0, 0, 0.1243], ["Sc", "3a", 0, 0, 0.501], ["Mg", "3a", 0, 0, 0.6259], ["Zn", "3a", 0, 0, 0.313], ["Zn", "3a", 0, 0, 0.8126], ["Zn", "9b", 0.1657, 0.8343, 0.3964], ["Zn", "9b", 0.1661, 0.8339, 0.8952]]}}, "values": {"formation_energy_eV_per_atom": -0.336, "energy_above_hull_meV_per_atom": 15, "cohesive_energy_eV_per_atom": 2.47, "band_gap_eV": 0.0, "states_at_fermi_level_per_eV_per_atom": 0.49, "unenhanced_sommerfeld_coefficient_mJ_per_K2_per_mol_of_atoms": 1.16, "density_g_per_cm3": 5.75, "volume_Å3_per_atom": 16.43, "magnetic_order": "none", "dimensions_of_bonding": 3, "is_polar": true, "nearest_neighbours_Å": {"Zn–Zn": 2.58, "Sc–Zn": 3.02, "Mg–Zn": 3.03}, "neighbours": {"Sc1": "12 Zn (6 at 3.04 and 6 at 3.05 Å), 3 Mg at 3.17 Å and 1 Sc at 3.17 Å", "Sc2": "12 Zn (6 at 3.03, 3 at 3.04 and 3 at 3.05 Å) and 4 Sc (1 at 3.17 and 3 at 3.19 Å)", "Sc3": "12 Zn (6 at 3.02, 3 at 3.04 and 3 at 3.05 Å), 1 Mg at 3.17 Å and 3 Sc at 3.19 Å", "Mg": "12 Zn (3 at 3.03, 3 at 3.04 and 6 at 3.06 Å) and 4 Sc at 3.17 Å", "Zn1": "6 Zn (3 at 2.59 and 3 at 2.61 Å), 3 Sc at 3.04 Å and 3 Mg at 3.04 Å [icosahedron]", "Zn2": "6 Zn (3 at 2.58 and 3 at 2.59 Å) and 6 Sc at 3.04 Å [icosahedron]", "Zn3": "6 Zn (2 at 2.58, 2 at 2.59 and 2 at 2.61 Å), 5 Sc (2 at 3.03 and 3 at 3.05 Å) and 1 Mg at 3.03 Å [icosahedron]", "Zn4": "6 Zn at 2.58 to 2.61 Å, 4 Sc (2 at 3.02, 1 at 3.04 and 1 at 3.05 Å) and 2 Mg at 3.06 Å [icosahedron]"}, "lowest_mixture_of_other_formulas": [{"formula": "ScZn2", "space_group": "P6/mmm", "share_of_atoms": 0.5, "formation_energy_eV_per_atom": -0.407, "structure_is_by_analogy": true}, {"formula": "ScMgZn4", "space_group": "P6/mmm", "share_of_atoms": 0.5, "formation_energy_eV_per_atom": -0.295, "structure_is_by_analogy": true}], "energy_above_that_mixture_meV_per_atom": 15}, "notes_on_the_results": {"notes": ["Another structure of this formula, one built by analogy with a form of Sc₃MgCu₈, in space group P3m1, lies 11 meV per atom below the crystal. That structure has a formation energy of −0.347 eV per atom and 16.4 Å³ per atom, and is listed with 12 atoms in its primitive cell. On its own mesh of k-points, that structure's gap is zero in r²SCAN.", "Weak moments appear on a coarse mesh of k-points, but the finest leaves only a net 0.13 μB in its cell of 12 atoms, which counts as a trace."]}, "run_times": {"relaxation_and_ground_state": ["The learned potential PET-MAD, first guess at the structure, which DFT may not use (12 atoms): 9 s on 4 vCPUs (Intel Xeon).", "r²SCAN single point, 8 runs (12 atoms): from 22 s (196 k-points, light settings) to 64 s (196 k-points, spin-polarised, light settings) on 4 vCPUs (Intel Xeon), summing to 6.5 min.", "r²SCAN single point, 20 runs (spin-polarised): from 22 s (24 atoms, 98 k-points, light settings) to 3.7 min (24 atoms, 100 k-points, light settings) on 16 vCPUs, summing to 28 min.", "r²SCAN relaxation, 5 runs: from 10 s (12 atoms, 500 k-points, 4 steps) to 96 s (12 atoms, 512 k-points, spin-polarised, 4 steps) on 16 vCPUs, summing to 4.5 min.", "r²SCAN single point with band energies (12 atoms, 256 k-points, bands at 150 k-points): 34 s on 16 vCPUs (Intel Xeon).", "Together these used 9.4 vCPU-hours."]}}